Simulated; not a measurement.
{"formula": "Pd4Au3Sb2", "space_group": "C2/m", "property": "Mössbauer parameters", "of": {"nucleus": "197Au"}, "method": {"name": "r²SCAN", "program": "dft", "known_error": "Those of linear gold(I) were 11 to 38% too small, and those of square-planar gold(III) up to 1.9 mm/s off, most of all where the measured one is near zero."}, "notes": ["Spin–orbit coupling is left out, which can move the gradients at and beside Au and Sb. In our tests it moved some heavy elements' by next to nothing, and Bi's in Bi₂Se₃ by over half."], "caution": "Some of these results are doubtful; see the notes after them.", "structure": {"cell": {"a": 7.863, "b": 4.557, "c": 8.741, "beta": 90.25}, "sites": [["Pd", "4i", 0, 0, 0.6734], ["Pd", "4i", 0.3337, 0, 0.8736], ["Au", "2a", 0, 0, 0], ["Au", "4i", 0.3331, 0, 0.5395], ["Sb", "4i", 0.333, 0, 0.209]], "relaxed_in": "r²SCAN", "starting_structure": "a calculated one from the Alexandria database"}, "values": {"sites": {"Au1": {"isomer_shift_mm_per_s": null, "quadrupole_splitting_mm_per_s": -0.24, "Vzz_1e21_V_per_m2": -2.25, "asymmetry": 0.13, "Vzz_axis": "along c (towards a neighbouring Pd)"}, "Au2": {"isomer_shift_mm_per_s": null, "quadrupole_splitting_mm_per_s": 1.27, "Vzz_1e21_V_per_m2": 11.9, "asymmetry": 0.0, "Vzz_axis": "along c (along its bonds to Pd and Sb)"}}}, "ground_state": {"method": "r²SCAN", "program": "dft", "energy_above_hull_meV_per_atom": 81, "magnetic_order": "none"}, "notes_on_the_results": {"notes": ["The parameters are for atoms at rest. Velocities are for the γ ray of 77.3 keV. The splitting has the sign of eQVzz, for the ground level's tabulated quadrupole moment Q of +547 mb (Stone, IAEA, INDC(NDS)-0833, 2021). A site's number counts its element's sites in the structure's order.", "At Au1 the isomer shift comes out as −0.19 mm/s.", "At Au1, a coarser mesh of k-points changes the quadrupole splitting by 0.01 mm/s.", "At Au2 the isomer shift comes out as +0.34 mm/s.", "By Löwdin's projections in the DFT code, Au1's d orbitals hold 9.74 electrons, and dxy + dx²−y² − (dxz + dyz)/2 − dz² is 0.00, with z along the axis of Vzz; Au2's d orbitals hold 9.73 electrons, and dxy + dx²−y² − (dxz + dyz)/2 − dz² is +0.02, with z along the axis of Vzz. These counts move charge from anions to cations, so they compare only between sites with like neighbours, and to about 0.03 electron. A positive imbalance makes Vzz more positive, but uneven p orbitals, which aren't counted, often outweigh it.", "The isomer shift is against a source in Pt, from the density at the nucleus by a straight line that is fitted to the measured shifts of 12 sites. It misses those by nearly a fifth of their range, so the shift isn't given as a value.", "The remaining notes are on the crystal's structure and ground state.", "The crystal's structure is within 0.1 Å of space group P-3m1."]}, "run_times": {"this_property": ["r²SCAN single point with electric field gradients (9 atoms, 2,592 k-points): 55 s on 16 vCPUs (Intel Xeon).", "r²SCAN single point with electric field gradients on a coarser k-mesh as a check (9 atoms, 1,200 k-points): 73 s on 4 vCPUs (Intel Xeon).", "r²SCAN single point (9 atoms, 605 k-points): 17 s on 16 vCPUs (AMD EPYC).", "Together these used 24 vCPU-minutes."]}}